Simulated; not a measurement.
{"formula": "MgHf4SnC2", "space_group": "P-6m2", "property": "optical response and colour of a metal", "method": {"name": "r²SCAN", "program": "dft", "known_error": "In our tests on 21 metals, its reflectance near 633 nm missed the measured one by 4 percentage points in the median, but by 19 to 28 in copper, TiN and AuAl₂, and in an earlier test by 38 in VN."}, "notes": ["The spectrum is that of independent particles, without local fields or spin–orbit coupling. The free electrons' damping isn't calculated, but taken as 0.1 eV. The transitions between bands are smeared by 0.1 eV, and their lifetimes, which would smooth peaks and dips, are left out.", "A reflectance is a flat surface's at normal incidence, and the colour is that of its mirror reflection in daylight. They and ε are means over polarisations. The film is free-standing and has that mean ε, and the sunlight is AM1.5G. The sphere is far smaller than the wavelength, and a value for a range is a mean over photon energy. The dip is the lowest clear local minimum from 390 to 750 nm, and its place is only rough.", "The lowest plasmon is taken as the first energy at which ε₁ rises through zero with an ε₂ under 2, or under 5 if that zero is sharp. The strongest peak of energy loss can lie far higher. Over 8 eV ε₁ often grazes zero, so the plasmon can be many eV wide, and another zero could have counted. Its energy hasn't been tested against measurement."], "structure": {"cell": {"a": 3.31, "c": 14.999}, "sites": [["Mg", "1a", 0, 0, 0], ["Hf", "2g", 0, 0, 0.3399], ["Hf", "2h", "1/3", "2/3", 0.1766], ["Sn", "1d", "1/3", "2/3", 0.5], ["C", "2i", "2/3", "1/3", 0.2584]], "relaxed_in": "r²SCAN", "starting_structure": "a calculated one from the Open Quantum Materials Database"}, "values": {"unscreened_plasma_energy_of_free_electrons_eV": 3.81, "least_unscreened_plasma_energy_over_polarisations_eV": 1.64, "polarisation_of_plasmon_and_onset": "across c", "lowest_plasmon_eV": 17.16, "interband_onset_eV": null, "reflectance_percent": {"450 nm": 42, "550 nm": 47, "633 nm": 58, "650 nm": 59}, "permittivity_at_633_nm": {"ε1": -4.7, "ε2": 18}, "dip_in_reflectance": {"wavelength_nm": 750, "reflectance_percent": 50}, "interband_ε2": {"0.5 eV": 63, "0.75 eV": 43, "1 eV": 23, "1.25 eV": 21, "1.5 eV": 18, "2 eV": 16, "3 eV": 10, "5 eV": 8.6}, "plasmonic_quality_−ε1/ε2_at_633_nm": 0.26, "colour_CIELAB": {"L*": 76, "a*": 5, "b*": 8, "C*": 10}, "sunlight_absorbed_by_an_opaque_piece_percent": 46, "daylight_through_a_10_nm_film_percent": 33, "width_of_hyperbolic_range_eV": 0.02, "absorption_of_a_small_sphere_in_water_um2_per_um3": {"400 to 700 nm": 19, "700 to 1350 nm": 6.1}, "mean_interband_ε2_from_800_to_2500_nm": 31}, "ground_state": {"method": "r²SCAN", "program": "dft", "energy_above_hull_meV_per_atom": 39, "magnetic_order": "none"}, "notes_on_the_results": {"notes": ["The free electrons' plasma energy is 3.81 eV (4.5 across c and 1.6 along c). The plasmon is given for light polarised across c, where the crystal conducts best. That polarisation's ε₁ first rises through zero at 1.64 eV, but with an ε₂ of 18 that is too damped to count as a plasmon. The lowest zero that is sharp, or has little loss, is the plasmon at 17.16 eV.", "Up to 8 eV, the mean ε₂ of the transitions between bands has a local peak of 73 at 0.4 eV. For light polarised across c, the ε₂ of the transitions between bands is already over 1 at 0.3 eV, the lowest energy that is looked at, so no onset is given. A clear window, in which it stays under 1 just above the plasmon, is looked for only where the plasmon lies under 5 eV.", "At 633 nm, by axis, ε is −8.4 + 19i across c and 2.5 + 18i along c. Depending on the polarisation, it reflects 63% across c and 50% along c, a contrast of 13 points.", "The absorption of a small sphere of it in water has no strong, clear peak between 0.5 and 5 eV, but rises to 54 μm² per μm³ by 5 eV. The sphere's plasmon needs ε₁ near −3.5 and a small ε₂.", "From 3.91 eV to 5.40 eV, ε₁ is negative for one polarisation and positive for another, and that is the widest of several such stretches. But to count as hyperbolic it has to be larger in size than ε₂ in both, and no such range is 0.05 eV wide. Within that stretch it comes nearest at 4.80 eV, where ε is −1.3 + 8.4i across c and 2.8 + 10i along c."]}, "run_times": {"this_property": ["r²SCAN single point with independent-particle optics (8 atoms, 507 k-points, 132 bands, k·p interpolation between the k-points): 72 s on 4 vCPUs (Intel Xeon)."]}}